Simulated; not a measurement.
{"formula": "HfTi4In5", "space_group": "P4/mmm", "property": "orbital make-up of the electronic states", "method": {"name": "r²SCAN, with Löwdin's projections of the states", "program": "our DFT code", "known_error": "In our tests on 61 crystals, our DFT code and VASP agreed within 0.05 eV on a centre and 1 point on a share nine times in ten, but another choice of orbitals often changes a share by 10 to 60% of itself, and typically moves a centre by 0.1 eV, or by 0.3 for an early metal's d and 0.7 for a metal's p."}, "notes": ["Our DFT code projects the states on free atoms' orbitals, made orthogonal by Löwdin's method, and our own script averages over energy, so counts and shares are approximate.", "A shell's centre is the mean energy of the middle 80% of its filled states, over all its element's atoms, and its marks are the means around their 10% and 90% points. Its count includes its share of the bonds, so a formally empty shell has one too.", "Energies are from the Fermi level, and states are counted down to −17 eV. A shell may have gaps between its marks, so its centre is a mean and needn't be a level. Weight in a distant band can pull a mark far out, and the centre too.", "Densities of states are of both spins, and are converged to about 5%, except beside narrow peaks and in dips. Those at the Fermi level are averaged over about 0.1 eV, so beside a steep edge they take in its tail.", "The rest of the states lies in shells that aren't named, such as most elements' outer s, or in no orbital, as between the atoms. Most metals' empty p shells aren't projected on, so their neighbours' counts and shares take in part of that weight.", "These states are calculated without spin–orbit coupling, which would split Hf 5d and In 5p."], "caution": "The crystal's structure or ground state is in some doubt; see the notes after the results.", "structure": {"cell": {"a": 3.006, "c": 21.765}, "sites": [["Hf", "1a", 0, 0, 0], ["Ti", "2g", 0, 0, 0.2034], ["Ti", "2g", 0, 0, 0.4013], ["In", "1d", 0.5, 0.5, 0.5], ["In", "2h", 0.5, 0.5, 0.1054], ["In", "2h", 0.5, 0.5, 0.3025]], "relaxed_in": "r²SCAN", "starting_structure": "a calculated one from the Alexandria database"}, "values": {"filled_shells": {"Hf 5d": {"electrons_per_atom": 3.1, "centre_eV": -1.85, "lower_mark_eV": -5.3, "upper_mark_eV": -0.4}, "Ti 3d": {"electrons_per_atom": 2.9, "centre_eV": -1.39, "lower_mark_eV": -3.8, "upper_mark_eV": -0.3}, "In 5s": {"electrons_per_atom": 1.1, "centre_eV": -6.37, "lower_mark_eV": -9.0, "upper_mark_eV": -2.9}, "In 5p": {"electrons_per_atom": 2.4, "centre_eV": -3.2, "lower_mark_eV": -7.2, "upper_mark_eV": -1.1}}, "states_at_the_fermi_level_per_eV_per_atom": 0.5, "mean_states_per_eV_per_atom_in_ranges_from_the_fermi_level": {"−1.5 to 0 eV": 0.73, "−0.3 to 0 eV": 0.62, "0 to 0.3 eV": 0.46, "0 to 1.5 eV": 0.87}, "shares_at_the_fermi_level_percent": {"Ti 3d": 65, "Hf 5d": 16, "In 5p": 13, "In 5s": 1, "the rest": 5}, "states_at_the_fermi_level_per_eV_per_atom_of_its_element": {"Hf 5d": 0.81, "Ti 3d": 0.81, "In 5s": 0.009, "In 5p": 0.13}}, "ground_state": {"method": "r²SCAN", "program": "our DFT code", "energy_above_hull_meV_per_atom": 7, "magnetic_order": "antiferromagnetic"}, "notes_on_the_results": {"notes": ["Within 1.5 eV of the Fermi level the density of states, per eV and atom and averaged over about 0.1 eV, is highest (1.54) at the upper end of that range. Within 1.5 eV of the Fermi level it is lowest (0.46) at +0.10 eV.", "The remaining notes are on the crystal's structure and ground state.", "Only some starts reach its moments, and DFT often gives such a metal moments that the real one lacks, so this one's may not be real.", "In its magnetic order, a distortion strains the crystal by up to 0.5%, which is averaged out in the structure that is given."]}, "run_times": {"this_property": ["Our DFT code, r²SCAN single point with density of states (20 atoms, 432 k-points, 2,662-point k-mesh for the density of states, spin-polarised): 9.1 min on 16 vCPUs (AMD EPYC)."]}}